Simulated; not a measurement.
{"formula": "V6Ge2B", "space_group": "P-62m", "property": "Bader charges", "method": {"name": "r²SCAN, with Bader's analysis of the density", "program": "our DFT code", "known_error": "In our tests on over 100 crystals, our DFT code's and VASP's mean charges of an element differed by 0.01 e in the median, and by about 0.3 e at most, in perchlorates, where our DFT code's match a calculation with all the electrons."}, "notes": ["A Bader charge is not an oxidation state: in a salt it's usually smaller, and in an alloy it also counts how the atoms share the space.", "Our own script averages the atoms' charges, and gives any maximum of the density on a bond between two like atoms of a non-metal or metalloid to those atoms.", "Electrons between the atoms, as in an electride, count as an atom's unless the density has a maximum there."], "caution": "The crystal's structure or ground state is in some doubt; see the notes after the results.", "values": {"mean_charges_e": {"V": 0.71, "Ge": -1.29, "B": -1.69}, "mean_basin_volumes_Å3": {"V": 11.0, "Ge": 18.9, "B": 11.1}}, "structure": {"cell": {"a": 6.589, "c": 3.051}, "sites": [["V", "3f", 0.2395, 0, 0], ["V", "3g", 0.6408, 0, 0.5], ["Ge", "2c", "1/3", "2/3", 0], ["B", "1b", 0, 0, 0.5]], "relaxed_in": "r²SCAN", "starting_structure": "a calculated one from the Open Quantum Materials Database"}, "ground_state": {"method": "r²SCAN", "program": "our DFT code", "energy_above_hull_meV_per_atom": 49, "magnetic_order": "antiferromagnetic", "kind_of_order_is_decided_in_this_method": false}, "notes_on_the_results": {"notes": ["The remaining notes are on the crystal's structure and ground state.", "The magnetic order is undecided, since the lowest states are too close to rank with confidence. DFT often gives a metal weak moments that the real one lacks, so this one's may not be real."]}, "run_times": {"this_property": ["Our DFT code, r²SCAN single point with Bader charges (18 atoms, 512 k-points, spin-polarised): 2.0 min on 16 vCPUs (AMD EPYC)."]}}